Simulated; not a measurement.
{"formula": "WFe2B", "space_group": "Cmcm", "property": "plasma frequency and Fermi velocity", "method": {"name": "r²SCAN", "program": "The DFT code and BoltzTraP2 26.3.1", "known_error": "In our tests on 28 metals, its plasma frequencies missed the measured ones by 13% in the median and were mostly too high, most of all in the magnets Fe and FeSn, at 1.7 and 2.6 times the measured."}, "notes": ["BoltzTraP2 interpolated the bands from 540 irreducible k-points. The sums over the Fermi surface are at 300 K, without spin–orbit coupling. The plasma frequency is Drude's, unscreened. All electrons are taken to have one mean free path λ, which isn't calculated. Correlations that make electrons heavier are left out.", "These are the figures of the magnetic order that is given, and can change much with that order.", "The remaining notes are on the crystal's structure and ground state.", "r²SCAN puts the magnetic metals Cr, Fe and Co too low in energy beside many of their compounds, so one that has been made can seem unstable, most of all where that element is among its competing phases.", "r²SCAN can give a metal moments that are too large, or that the real one lacks, and can choose the wrong order."], "values": {"plasma_frequency_eV": 2.07, "rms_fermi_velocity_1e5_m_per_s": 2.03, "resistivity_times_mean_free_path_1e-16_ohm_m2": 24.4, "lowest_plasma_frequency_eV": 1.94, "highest_plasma_frequency_eV": 2.21, "resistivity_times_mean_free_path_along_best_axis_1e-16_ohm_m2": 22.0, "resistivity_times_mean_free_path_along_worst_axis_1e-16_ohm_m2": 27.2}, "structure": {"cell": {"a": 3.014, "b": 8.503, "c": 6.641}, "sites": [["W", "4c", 0, 0.0573, 0.25], ["Fe", "8f", 0, 0.3533, 0.053], ["B", "4c", 0, 0.7691, 0.25]], "relaxed_in": "r²SCAN", "starting_structure": "a calculated one from the Alexandria database"}, "ground_state": {"method": "r²SCAN", "program": "dft", "energy_above_hull_meV_per_atom": 61, "magnetic_order": "antiferromagnetic"}, "notes_on_the_results": {"notes": ["The plasma frequency is 2.21 eV along a, 2.05 along c and 1.94 along b, with a root mean square of 2.07. On their own k-mesh, these sums have 0.42 states per eV and atom at the Fermi level.", "The resistivity times λ is 22.0 × 10⁻¹⁶ Ω m² along a, 24.6 along c and 27.2 along b, with a harmonic mean of 24.4."]}, "run_times": {"this_property": ["r²SCAN single point with band energies, 6 runs (16 atoms, 540 k-points, spin-polarised): from 25 s (bands at 90 k-points) to 52 s (bands at 320 k-points) on 16 vCPUs (AMD EPYC), summing to 3.9 min.", "BoltzTraP2, band interpolation and Boltzmann transport, 3 runs (16 atoms, 16 bands): from 6 s (90 irreducible k-points) to 9 s (540 irreducible k-points) on 4 vCPUs (AMD EPYC), summing to 22 s.", "Together these used 63 vCPU-minutes."]}}